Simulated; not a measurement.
{"formula": "RbGdCuS3", "space_group": "Cmcm", "property": "electric field gradients and quadrupole couplings", "method": {"name": "r²SCAN+rVV10", "program": "dft", "known_error": "In our tests on 74 crystals, none a known magnet or with a U, 83 quadrupole couplings lay typically 10% from the measured ones, but small ones can be far off, and in four salts with nearly degenerate d orbitals Fe's Mössbauer splittings were mostly 1.6 to 3 times too large."}, "notes": ["The gradients are for atoms at rest. Vzz is the tensor's principal value of largest size. A coupling is the size of eQVzz/h, for the isotope's tabulated quadrupole moment Q (Stone, IAEA, INDC(NDS)-0833, 2021). A site's number counts its element's sites in the structure's order.", "Spin–orbit coupling is left out, which can move the gradients at and beside Gd. In our tests it moved some heavy elements' by next to nothing, and Bi's in Bi₂Se₃ by over half.", "The gradient at Gd is less sure than the known error says: in our tests on three metals, Gd's was 0.4 to 1.6 times the measured one.", "The gradients are those of the magnetic state, whose order, uneven filling of the orbitals or slight distortion can give a site a gradient or an asymmetry that the structure's symmetry forbids. Where it makes a site's atoms differ, the largest is given. An NQR line leaves out the hyperfine field of that order, which would split it.", "The remaining notes are on the crystal's structure and ground state.", "r²SCAN+rVV10 can give a metal moments that are too large, or that the real one lacks, and can choose the wrong order."], "caution": "Some of these results are doubtful; see the notes after them.", "structure": {"cell": {"a": 3.997, "b": 13.959, "c": 10.638}, "sites": [["Rb", "4c", 0, 0.2637, 0.25], ["Gd", "4a", 0, 0, 0], ["Cu", "4c", 0, 0.547, 0.25], ["S", "4c", 0, 0.9575, 0.25], ["S", "8f", 0, 0.374, 0.5627]], "relaxed_in": "r²SCAN+rVV10", "starting_structure": "a calculated one from the Open Quantum Materials Database"}, "values": {"sites": {"Rb": {"Vzz_1e21_V_per_m2": 2.23, "asymmetry": 0.13, "isotope": "87Rb", "quadrupole_coupling_size_MHz": 7.19, "highest_NQR_line_MHz": 3.61}, "Gd": {"Vzz_1e21_V_per_m2": 7.07, "asymmetry": 0.11, "isotope": "155Gd", "quadrupole_coupling_size_MHz": 217, "highest_NQR_line_MHz": 109}, "Cu": {"Vzz_1e21_V_per_m2": -5.23, "asymmetry": 0.21, "Vzz_axis": "along b", "isotope": "63Cu", "quadrupole_coupling_size_MHz": 27.8, "highest_NQR_line_MHz": 14.0}, "S1": {"Vzz_1e21_V_per_m2": -7.12, "asymmetry": 0.5, "isotope": "33S", "quadrupole_coupling_size_MHz": 11.9, "highest_NQR_line_MHz": 6.22}, "S2": {"Vzz_1e21_V_per_m2": 7.29, "asymmetry": 0.14, "isotope": "33S", "quadrupole_coupling_size_MHz": 12.2, "highest_NQR_line_MHz": 6.13}}}, "ground_state": {"method": "r²SCAN+rVV10", "program": "dft", "energy_above_hull_meV_per_atom": 61, "magnetic_order": "antiferromagnetic", "kind_of_order_is_decided_in_this_method": false}, "notes_on_the_results": {"notes": ["At Cu, a coarser mesh of k-points changes the gradient by 9%.", "By Löwdin's projections, Cu's d orbitals hold 9.57 electrons, and dxy + dx²−y² − (dxz + dyz)/2 − dz² is −0.21, with z along the axis of Vzz. These counts move charge from anions to cations, so they compare only between sites with like neighbours, and to about 0.03 electron. A positive imbalance makes Vzz more positive, but uneven p orbitals, which aren't counted, often outweigh it.", "At Rb, Gd, S1 and S2, a coarser mesh of k-points may change the gradient by up to a quarter, or by 0.04 × 10²¹ V/m² where it is small.", "The remaining notes are on the crystal's structure and ground state.", "The magnetic order is undecided, since the lowest states are too close to rank with confidence."]}, "run_times": {"this_property": ["r²SCAN+rVV10 single point with electric field gradients, 2 runs (24 atoms, spin-polarised): 1.7 min (162 k-points) and 3.4 min (320 k-points) on 16 vCPUs (Intel Xeon).", "r²SCAN+rVV10 single point (24 atoms, 162 k-points, spin-polarised): 2.1 min on 16 vCPUs (Intel Xeon).", "Together these used 1.9 vCPU-hours."]}}